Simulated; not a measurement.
{"step": "Si3H8* + F* → SiH3SiH2SiH2* + HF*", "covered_by": "F*, 18 in the cell, or 14.5 a nm²", "face": "tetragonal MoSi₂(112)", "about": "Part of a network of reactions for the thermal atomic layer deposition of MoSi2 on itself. The slab was cut from the crystal at rev-vdW-DF2's lattice (a = 3.215, c = 7.867 Å), and is 8.3 Å thick, with its lowest 57% of atoms held and Si outermost. In rev-vdW-DF2 it had the lowest surface energy of 19 endings of 9 low-index faces that aren't polar, each in its smallest cell, at chemical potentials midway between those of the film's equilibria with its two neighbouring solids. In rev-vdW-DF2's tests of this slab with Cl, CO and an adatom, a finer k-mesh than the energies' moved an energy of adsorption by up to 0.02 eV (1.8%), a wider cell (where the site was the same) by 0.03 eV (2.3%), and more held layers by 0.09 eV (7.4%), where the percentages are of those energies' mean size. Its outer atoms shift off their symmetric places, in patterns that lie within 0.02 eV a cell of one another. The film is taken to be this form of the crystal, though it may grow in another, or be amorphous.", "method": "Plane-wave PAW DFT in our DFT code. rev-vdW-DF2 made the structures and vibrations, from starts that learned potentials proposed, and r²SCAN+rVV10, optB88-vdW and RPBE are single points on those structures. optB88-vdW is close kin to rev-vdW-DF2, so their agreement shows little. RPBE has no dispersion, so it binds large fragments too weakly, to the slab and to each other. A star marks what is adsorbed. Energies are electronic, with no zero-point energy unless they say so. PET-MAD ran with D3 dispersion. The slab is Mo24Si60, with its lowest 48 atoms held, in a cell of 1.24 nm² by 27.5 Å, with a dipole correction. Its k-mesh is 2×2 shifted for structures and 3×3 for energies, which are extrapolated from a Gaussian smearing of 0.2 eV. Each energy had a search for lower electronic states. rev-vdW-DF2's also tested for a magnet, and the other methods have spin only where it found one. In a bond or a structure the slab's atoms are marked (s) and the layer's (l), and z is from the slab's highest atom under the layer alone. Atoms count as bonded within 1.22 times the sum of their covalent radii plus 0.1 Å, and hollows of different stacking aren't told apart. Wavenumbers are with the slab held still, so by the reduced mass the stretch of a bond to one of its atoms is too low, by up to about half where that atom is much the lighter. The layer is held still too, so the stretch of a heavy atom's bond to one of its light atoms can be several times too low. The layer's copies are spectators, and whatever the equation names is added to them. Every structure has that same count, which stay whole on the slab but are arranged anew, and its energy is taken against the layer alone, as its own search arranged it, which needn't be the lowest way. What is added can squeeze the spectators into the rest of a small cell, which can cost more than on a wide face at this coverage. Only a metal atom that is added, bare or in a complex, may bond to spectators, and not if one of its ligands is their like. Any other bond to one counts as another species, and so as another step. Whether such a layer would form, or last at a process's temperature, isn't tested here. Each reactant and product is at its lowest found, in a cell of its own with the whole layer. But Si3H8* was sought by landing the free molecule, so a lower form may lie behind a barrier. A path may pass through such a form, and the values still count from the given one.", "the_layer_alone_in_rev-vdW-DF2": {"copies_by_their_bonds": {"F to 1 Si": 13, "F to 1 Mo and 1 Si": 3, "F to 2 Si": 2}, "it_rebuilds_the_face": "It moves atoms of the slab by up to about 1.5 Å."}, "search": "The learned potential PET-MAD began 18 scans and 40 guesses with the bonds half made, tried tops in 112 further arrangements of the spectators, and refined the lowest. Another search began from a low pose of Si3H8* that DFT had relaxed. DFT tried only the lowest few paths, and a lower one may exist. Moves between sites, of the spectators too, are taken to be faster than the step.", "known_errors": ["Against 15 barriers of small molecules on Ru, Rh, Ir and NiAl, derived from measurements (three are those of functionals that match molecular beams, one of them RPBE), the mean absolute error was 0.41 eV (46% of the mean size) in rev-vdW-DF2, 0.50 (55%) in r²SCAN+rVV10, 0.35 (39%) in optB88-vdW and 0.16 (18%) in RPBE. On average rev-vdW-DF2 put the 7 from the gas 0.56 eV (77%) too low, the 5 splittings on the surface 0.29 eV (31%) too low and the 3 recombinations 0.28 eV (22%) too high. In rev-vdW-DF2, 29 differences between them of over 0.2 eV (0.87 on average) were 58% off, and 86% had the right sign. So rev-vdW-DF2 missed our pass mark (0.2 eV and 25%, with differences under 50% off and 85% right in sign). RPBE met it. Trends between faces are barely tested. No measured case had a halogen, a precursor or a large ligand, or was on Mo or a silicide.", "That check is of clean faces. Among spectators only two values were checked, water's binding among O on Ru and CO's barrier to burning among O on Rh (with 0.44 of a layer, against the measured 0.5), and the mean absolute error was 0.18 eV (20% of the mean size) in rev-vdW-DF2, 0.33 (37%) in r²SCAN+rVV10, 0.18 (21%) in optB88-vdW and 0.27 (30%) in RPBE. These are too few for a pass.", "A lower arrangement may exist. A fragment that is no step's reactant has seldom had such a start.", "Of 161 random states and tops on covered faces, a search twice as long from another seed found one lower by over 0.1 eV for 29 (18%), by 1.12 eV at most, and only a higher one for 25. It found one for 1 of the 2 that had none.", "In 14 random cases with no spin in the narrower cells, VASP's r²SCAN+rVV10 gave the saddles' heights over their two ends within 0.008 eV of this program's on average (1.0% of their mean size), and 0.04 eV at worst."], "outcome": "The top is a saddle that was converged on DFT's forces, with a negative curvature along its mode. DFT relaxations from its two sides gave the structures before and after it. Those could stop at 0.05 eV/Å, so either may be a shelf and no true minimum.", "top_above_the_reactants_eV": {"covered": {"rev-vdW-DF2": 3.28, "r²SCAN+rVV10": 3.66, "optB88-vdW": 3.37, "RPBE": 3.52, "range": "0.38 eV, 11% of their mean size (0.38 eV without RPBE)"}, "clean": {"rev-vdW-DF2": 1.96, "r²SCAN+rVV10": 2.06, "optB88-vdW": 2.05, "RPBE": 2.16}}, "top_above_the_products_eV": {"covered": {"rev-vdW-DF2": 2.1, "r²SCAN+rVV10": 2.4, "optB88-vdW": 2.07, "RPBE": 2.06, "range": "0.34 eV, 16% of their mean size (0.33 eV without RPBE)"}, "clean": {"rev-vdW-DF2": 1.14, "r²SCAN+rVV10": 1.19, "optB88-vdW": 1.14, "RPBE": 1.38}}, "reaction_energy_eV": {"covered": {"rev-vdW-DF2": 1.18, "r²SCAN+rVV10": 1.25, "optB88-vdW": 1.3, "RPBE": 1.46, "range": "0.28 eV, 22% of their mean size (0.12 eV without RPBE)", "signs": "agree"}, "clean": {"rev-vdW-DF2": 0.82, "r²SCAN+rVV10": 0.86, "optB88-vdW": 0.91, "RPBE": 0.78}}, "rise_of_the_top_from_the_clean_face_eV": {"rev-vdW-DF2": 1.97, "r²SCAN+rVV10": 2.02, "optB88-vdW": 1.81, "RPBE": 2.41, "range": "0.60 eV, 29% of their mean size (0.21 eV without RPBE)", "signs": "agree"}, "rates": {"about": "By transition-state theory, at kT/h over the highest in free energy of the top and the two sides, with no tunnelling, diffusion or count of equivalent paths. Where two fragments meet, a constant is per site, and is to be multiplied by both coverages. The adsorbate's atoms vibrate harmonically on a rigid slab, with imaginary modes and those under 50 cm⁻¹ raised to that, which understates the entropy of what is loosely bound. They leave out the layer's own vibrations and the entropy of its arrangements.", "°C": [200, 300, 400], "forward": {"rev-vdW-DF2_zero_point_change_to_the_top_eV": -0.07, "rev-vdW-DF2_prefactor_over_the_top_at_300_°C_per_s": "1.0e+12", "log10_rate_constant_per_s": {"rev-vdW-DF2": [-22.2, -16.2, -12.0], "r²SCAN+rVV10": [-26.2, -19.5, -14.8], "optB88-vdW": [-23.2, -17.0, -12.7], "RPBE": [-24.7, -18.3, -13.8], "range": [4.0, 3.3, 2.8], "range_without_RPBE": [4.0, 3.3, 2.8]}}, "backward": {"rev-vdW-DF2_zero_point_change_to_the_top_eV": -0.14, "rev-vdW-DF2_prefactor_over_the_top_at_300_°C_per_s": "5.0e+11", "log10_rate_constant_per_s": {"rev-vdW-DF2": [-9.1, -5.5, -3.0], "r²SCAN+rVV10": [-12.4, -8.2, -5.2], "optB88-vdW": [-8.8, -5.3, -2.7], "RPBE": [-8.7, -5.2, -2.7], "range": [3.7, 3.0, 2.5], "range_without_RPBE": [3.6, 2.9, 2.5]}}}, "in_rev-vdW-DF2": {"apart": {"Si3H8*": "no bond to the slab", "F*": "F to 2 Si", "HF*": "no bond to the slab", "SiH3SiH2SiH2*": "Si to 1 Si"}, "along_the_path": {"before": {"eV_against_the_top_on_the_structures_mesh": -1.67, "parting_Si1–H2_Å": 1.59, "forming_H2–F12_Å": 2.73, "bonded": "H to 1 Si; F to 1 Si"}, "top": {"eV_against_the_top_on_the_structures_mesh": 0.0, "parting_Si1–H2_Å": 2.0, "forming_H2–F12_Å": 1.14, "bonded": "Si to 1 Si; F to 1 Si"}, "after": {"eV_against_the_top_on_the_structures_mesh": -0.92, "parting_Si1–H2_Å": 3.72, "forming_H2–F12_Å": 0.94, "bonded": "Si to 1 Si"}}, "at_the_top": {"bonds_to_the_slab_Å": {"Si1–Si(s)": [2.59], "F12–Si(s)": [1.86]}, "own_bonds_Å": {"Si1–H3": 1.49, "Si1–H4": 1.5, "Si1–Si5": 2.35, "Si5–H6": 1.5, "Si5–H7": 1.49, "Si5–Si8": 2.35, "Si8–H9": 1.49, "Si8–H10": 1.49, "Si8–H11": 1.49, "H2–F12": 1.14}, "bader_charge_e": -0.03, "bader_charges_e": {"Si1": 1.19, "Si5": 1.38, "Si8": 2.08, "F12": -0.76}, "work_function_eV": {"the_layer_alone": 6.87, "with_it": 6.13}, "wavenumbers_cm-1": "555i 38 52 79 86 129 153 156 184 193 331 348 376 388 443 484 489 576 614 629 655 721 758 847 864 897 914 920 969 2104 2118 2156 2166 2187 2193 2195", "to_the_nearest_spectators_Å": ["F12–F(l) 2.42", "F12–F(l) 2.56", "H3–F(l) 2.59"], "structure_Å": "Si1 0.00 0.00 1.96; H2 1.65 0.25 0.86; H3 -1.21 -0.85 1.81; H4 1.09 -0.84 2.55; Si5 -0.34 1.87 3.35; H6 -0.81 1.11 4.55; H7 -1.47 2.71 2.86; Si8 1.62 3.05 3.92; H9 1.68 4.36 3.22; H10 1.58 3.27 5.39; H11 2.81 2.21 3.58; F12 2.78 0.43 0.92; Si(s) 0.33 0.22 -0.60; Si(s) 3.48 0.80 -0.76; F(l) 4.80 1.53 0.19; F(l) 5.00 -0.52 1.75; F(l) -2.36 -2.03 -0.19"}}, "notes_on_the_results": {"doubts": ["Si3H8*, with the layer, moves an atom of the slab by about 1.5 Å, so it doesn't simply lie on the face as that was cut.", "F*, with the layer, moves an atom of the slab by about 1.78 Å, so it doesn't simply lie on the face as that was cut.", "HF*, with the layer, moves an atom of the slab by about 1.38 Å, so it doesn't simply lie on the face as that was cut.", "In rev-vdW-DF2 1 of 5 starts of HF* didn't stay as they were. The lowest of those moved an atom of the surface by 2.1 Å, 0.33 eV above the given state.", "SiH3SiH2SiH2*, with the layer, moves an atom of the slab by about 1.46 Å, so it doesn't simply lie on the face as that was cut.", "The top, with the layer, moves an atom of the slab by about 1.75 Å, so it doesn't simply lie on the face as that was cut."]}, "run_times": ["a search for a fragment's layers with the learned potential PET-MAD (113 atoms): 2,383 s on 16 vCPUs (AMD EPYC).", "anneals by molecular dynamics, and relaxations with a learned potential, and not DFT (102 atoms): 85 s on one shared H100.", "relaxations with a learned potential, and not DFT (102 atoms): 3 s on one shared H100.", "rev-vdW-DF2 relaxation of a slab in our DFT code, 5 runs (102 atoms): 80 to 124 s each on 16 vCPUs (AMD EPYC, Intel Xeon).", "rev-vdW-DF2 single point on a slab in our DFT code, with a search for lower electronic states, 4 runs (102 to 114 atoms): 32 to 264 s each on 16 vCPUs (AMD EPYC, Intel Xeon).", "a search for a fragment's poses with the learned potential PET-MAD (95 atoms): 628 s on 16 vCPUs (AMD EPYC).", "a search for a step's saddles with the learned potential PET-MAD, 3 runs (96 to 114 atoms): 1,705 to 3,673 s each on 16 vCPUs (AMD EPYC, Intel Xeon).", "a search for a fragment's poses among spectators with the learned potential PET-MAD (113 atoms): 897 s on 16 vCPUs (Intel Xeon).", "rev-vdW-DF2 search for a saddle and its ends in our DFT code, with the learned potential PET-MAD choosing the steps, 2 runs (114 atoms): 919 to 1,993 s each on 16 vCPUs (AMD EPYC, Intel Xeon).", "r²SCAN+rVV10 single point on a slab in our DFT code, with a search for lower electronic states, 2 runs (102 to 114 atoms): 110 to 137 s each on 16 vCPUs (AMD EPYC).", "optB88-vdW single point on a slab in our DFT code, with a search for lower electronic states, 2 runs (102 to 114 atoms): 42 to 64 s each on 16 vCPUs (AMD EPYC, Intel Xeon).", "RPBE single point on a slab in our DFT code, with a search for lower electronic states, 2 runs (102 to 114 atoms): 32 to 128 s each on 16 vCPUs (AMD EPYC, Intel Xeon).", "rev-vdW-DF2 relaxation of a held top in our DFT code, with the learned potential PET-MAD choosing the steps (114 atoms): 209 s on 16 vCPUs (AMD EPYC).", "rev-vdW-DF2 force constants of an adsorbate by finite differences in our DFT code, 2 runs (114 atoms): 692 to 715 s each on 16 vCPUs (Intel Xeon)."]}